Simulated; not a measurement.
{"series": "CH3NHCHCH2* → CH3NHCCH2* + H*, on the clean faces of conductors", "what_changes": "the face", "about": "These values are gathered from the members' own records, and the series may have further members that aren't given here. A pair of members is compared in the methods that have both. The methods disagree on it if two put it in opposite orders, each by more than any stated margin, and it's otherwise too close to tell if one is within that margin. Signs are counted likewise. A percentage is null where the mean size is within the margin. Agreement between methods doesn't show that they're right.", "quantities": [{"quantity": "the reaction's energy, in eV", "methods_and_checks": ["Plane-wave PAW DFT. rev-vdW-DF2 made the structures and vibrations, from starts that learned potentials proposed, and r²SCAN+rVV10, optB88-vdW and RPBE are single points on those structures. optB88-vdW is close kin to rev-vdW-DF2, so their agreement shows little, and RPBE has no dispersion, so it binds large fragments too weakly. A star marks what is adsorbed. Each fragment is alone in its cell on a clean face, where a film that grows is crowded and rough. Energies are electronic, with no zero-point energy unless they say so. Against 9 binding energies of H, O and small molecules on Ru, Rh and Ir, derived from measurements, the mean absolute error was 0.33 eV (29% of the mean size) in rev-vdW-DF2, 0.49 (43%) in r²SCAN+rVV10, 0.33 (29%) in optB88-vdW and 0.29 (25%) in RPBE. In rev-vdW-DF2, all of them were too strong. RPBE's error is mostly that of NH₃ and two alkanes, which it binds too weakly or not at all. In rev-vdW-DF2, 7 differences between them of over 0.2 eV (0.61 on average) were 25% off, and 100% had the right sign. So rev-vdW-DF2 missed our pass mark (0.2 eV and 25%, with differences under 50% off and 85% right in sign). Trends between faces are barely tested. No measured case had a halogen, a precursor or a large ligand, or was on Mo or a compound."], "members": [{"member": "Co(0001)", "rev-vdW-DF2": -0.03, "r²SCAN+rVV10": -0.08, "optB88-vdW": 0.01, "RPBE": 0.0}, {"member": "CoSi(100)", "rev-vdW-DF2": 0.48, "r²SCAN+rVV10": 0.51, "optB88-vdW": 0.46, "RPBE": 0.4}, {"member": "Ni(111)", "rev-vdW-DF2": 0.0, "r²SCAN+rVV10": -0.08, "optB88-vdW": 0.07, "RPBE": 0.13}, {"member": "Rh(111)", "rev-vdW-DF2": -0.01, "r²SCAN+rVV10": -0.09, "optB88-vdW": 0.09, "RPBE": 0.12}, {"member": "Ru(0001)", "rev-vdW-DF2": -0.31, "r²SCAN+rVV10": -0.36, "optB88-vdW": -0.28, "RPBE": -0.28}], "agreement": {"margin": 0.05, "all methods but RPBE": {"on_each_member's_sign": {"agree": 2, "disagree": 2, "too_close_to_tell": 1}, "on_each_pair's_order": {"agree": 7, "disagree": 0, "too_close_to_tell": 3}}, "all methods": {"on_each_member's_sign": {"agree": 2, "disagree": 2, "too_close_to_tell": 1}, "on_each_pair's_order": {"agree": 7, "disagree": 0, "too_close_to_tell": 3}}, "r²SCAN+rVV10 against rev-vdW-DF2": {"on_each_member's_sign": {"agree": 2, "disagree": 0, "too_close_to_tell": 3}, "on_each_pair's_order": {"agree": 7, "disagree": 0, "too_close_to_tell": 3}, "mean_difference": -0.046, "mean_absolute_difference_as_percent_of_the_mean_size": 34.9, "mean_absolute_difference_in_changes_between_members_as_percent_of_their_mean_size": 15.5}, "optB88-vdW against rev-vdW-DF2": {"on_each_member's_sign": {"agree": 2, "disagree": 0, "too_close_to_tell": 3}, "on_each_pair's_order": {"agree": 7, "disagree": 0, "too_close_to_tell": 3}, "mean_difference": 0.044, "mean_absolute_difference_as_percent_of_the_mean_size": 31.3, "mean_absolute_difference_in_changes_between_members_as_percent_of_their_mean_size": 17.4}, "RPBE against rev-vdW-DF2": {"on_each_member's_sign": {"agree": 2, "disagree": 0, "too_close_to_tell": 3}, "on_each_pair's_order": {"agree": 7, "disagree": 0, "too_close_to_tell": 3}, "mean_difference": 0.048, "mean_absolute_difference_as_percent_of_the_mean_size": 48.2, "mean_absolute_difference_in_changes_between_members_as_percent_of_their_mean_size": 32.3}}}, {"quantity": "the barrier, as the rise from the reactants to the highest of them, the top and the products, in eV", "methods_and_checks": ["Plane-wave PAW DFT. rev-vdW-DF2 made the structures and vibrations, from starts that learned potentials proposed, and r²SCAN+rVV10, optB88-vdW and RPBE are single points on those structures. optB88-vdW is close kin to rev-vdW-DF2, so their agreement shows little, and RPBE has no dispersion, so it binds large fragments too weakly. A star marks what is adsorbed. Each fragment is alone in its cell on a clean face, where a film that grows is crowded and rough. Energies are electronic, with no zero-point energy unless they say so. Against 15 barriers of small molecules on Ru, Rh, Ir and NiAl, derived from measurements (three are those of functionals that match molecular beams, one of them RPBE), the mean absolute error was 0.41 eV (46% of the mean size) in rev-vdW-DF2, 0.50 (55%) in r²SCAN+rVV10, 0.35 (39%) in optB88-vdW and 0.16 (18%) in RPBE. On average rev-vdW-DF2 put the 7 from the gas 0.56 eV (77%) too low, the 5 splittings on the surface 0.29 eV (31%) too low and the 3 recombinations 0.28 eV (22%) too high. In rev-vdW-DF2, 29 differences between them of over 0.2 eV (0.87 on average) were 58% off, and 86% had the right sign. So rev-vdW-DF2 missed our pass mark (0.2 eV and 25%, with differences under 50% off and 85% right in sign). RPBE met it. Trends between faces are barely tested. No measured case had a halogen, a precursor or a large ligand, or was on Mo or a silicide."], "members": [{"member": "Co(0001)", "rev-vdW-DF2": 0.49, "r²SCAN+rVV10": 0.55, "optB88-vdW": 0.54, "RPBE": 0.55}, {"member": "CoSi(100)", "rev-vdW-DF2": 0.87, "r²SCAN+rVV10": 0.88, "optB88-vdW": 0.91, "RPBE": 0.73}, {"member": "Ni(111)", "rev-vdW-DF2": 0.6, "r²SCAN+rVV10": 0.56, "optB88-vdW": 0.69, "RPBE": 0.75}, {"member": "Rh(111)", "rev-vdW-DF2": 0.59, "r²SCAN+rVV10": 0.55, "optB88-vdW": 0.69, "RPBE": 0.73}, {"member": "Ru(0001)", "rev-vdW-DF2": 0.33, "r²SCAN+rVV10": 0.33, "optB88-vdW": 0.36, "RPBE": 0.35}], "agreement": {"margin": 0.05, "all methods but RPBE": {"on_each_member's_sign": {"agree": 5, "disagree": 0}, "on_each_pair's_order": {"agree": 7, "disagree": 0, "too_close_to_tell": 3}}, "all methods": {"on_each_member's_sign": {"agree": 5, "disagree": 0}, "on_each_pair's_order": {"agree": 5, "disagree": 0, "too_close_to_tell": 5}}, "r²SCAN+rVV10 against rev-vdW-DF2": {"on_each_member's_sign": {"agree": 5, "disagree": 0}, "on_each_pair's_order": {"agree": 7, "disagree": 0, "too_close_to_tell": 3}, "mean_difference": -0.002, "mean_absolute_difference_as_percent_of_the_mean_size": 5.2, "mean_absolute_difference_in_changes_between_members_as_percent_of_their_mean_size": 21.0}, "optB88-vdW against rev-vdW-DF2": {"on_each_member's_sign": {"agree": 5, "disagree": 0}, "on_each_pair's_order": {"agree": 9, "disagree": 0, "too_close_to_tell": 1}, "mean_difference": 0.062, "mean_absolute_difference_as_percent_of_the_mean_size": 10.8, "mean_absolute_difference_in_changes_between_members_as_percent_of_their_mean_size": 16.0}, "RPBE against rev-vdW-DF2": {"on_each_member's_sign": {"agree": 5, "disagree": 0}, "on_each_pair's_order": {"agree": 7, "disagree": 0, "too_close_to_tell": 3}, "mean_difference": 0.046, "mean_absolute_difference_as_percent_of_the_mean_size": 17.7, "mean_absolute_difference_in_changes_between_members_as_percent_of_their_mean_size": 58.8}}}]}